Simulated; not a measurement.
{"material": "anatase TiO₂ with 3 Ta for Ti and 1 Li for Ti in 16 formula units, in the lowest arrangement found, stress-free", "wanted": "its permittivity, soft modes and gap, as a capacitor's dielectric", "series": ["anatase TiO₂ with 3 M for Ti and 1 Li for Ti in 16 formula units, in the lowest arrangement found, stress-free: M changes"], "method": "Plane-wave PAW DFT in VASP 6.6.1 (a patched build, r10), at 0 K and without spin, in a neutral periodic cell, Ti₁₂Ta₃LiO₃₂. It has a cutoff of 600 eV, mostly the GW potentials, a correction for Pulay stress, and 4 k-points, moved a quarter of a step off Γ. The learned potential PET-MAD relaxed all 80 distinct arrangements of the added and missing atoms. It then searched for distortions from 222 shaken starts, and PBEsol relaxed its lowest 6 minima and went on from the lowest. The arrangements had two searches, of which the second and longer favoured symmetric ones, and replaced the first only if PBEsol put it 3 meV per formula unit lower. As the cell repeats, its added Ta and Li atoms form endless sheets of sites under 4 Å apart. Each functional relaxed the atoms and the lattice itself, and went on downhill wherever a vibration at Γ was unstable, alone or with a strain, whose stiffness was taken from the learned potential. So only distortions with this cell's period were tried. Force constants are by central differences: along all 141 directions in PBEsol, and along the soft and polar ones (23 in r²SCAN+rVV10 and 24 in the LDA) in the others, with PBEsol's between the rest. Optical permittivities and Born charges are by perturbation theory, which VASP doesn't have for meta-GGAs. So each permittivity that is labelled r²SCAN+rVV10 has that functional's structure and forces, but PBEsol's optical part and Born charges on that structure. For fields of 1 MV/cm, the atoms are relaxed at fixed strain under the field's forces on their zero-field Born charges, with the symmetry that the field leaves. Gaps are on a finer mesh through Γ. A hybrid's is for the r²SCAN+rVV10 structure, as PBEsol's gap there plus the hybrid's change from it on a coarse mesh. The dielectric-dependent hybrid is PBE0 with its share of exact exchange set to 1 over PBEsol's mean optical permittivity there.", "definitions": "Permittivities are relative and at fixed strain, for one domain with classical ions at 0 K, and have no part from moving walls, hopping defects or carriers. a, b and c are the conventional axes of the ideal anatase structure, as this cell deforms them. Where it shears them, values along a, b and c are along the three perpendicular directions that lie nearest to them. A mean is a third of the trace. A numerical range is for every force constant being 0.1 eV/Å² stiffer or softer, and a permittivity is given as over a value where a direction that carries a dipole is too flat to resolve. The permittivity between two fields is the change in electric displacement over the change in field, each applied to the relaxed cell. An axis's soft mode is the lowest transverse vibration that gives at least a tenth of the ions' permittivity along it, or else the one that gives most. Where several give about a tenth, a slight change in the forces can change which that is. A negative frequency is an imaginary one. A polar distortion is one that allows a polarisation which the ions on their ideal sites wouldn't, and may be only a dopant's off-centring. Shifts are from the nearest ideal sites, less the anions' mean shift. Their polarisation has no part from the electrons, and includes that of the atoms that move around a dopant or vacancy, which isn't ferroelectricity. Space groups hold within 0.012 Å, and coordinations are Hoppe's effective ones. A cell's framework is the bonds of the cations on Ti's sites, up to 1.3 times each one's mean length. The cell counts as its phase while it keeps most of the ideal framework's bonds, gains few others, and keeps roughly its shape, so it may be tilted, distorted, or rebuilt around a dopant.", "known_errors": ["Against measurements, where the first method is judged by marks that were set beforehand. In these checks alone, a cell with any polar distortion counts as having a 1/ε of 0, since none of the measured crystals is ferroelectric.", "1/ε of rutile, anatase, SnO₂ and GeO₂ at room temperature, in r²SCAN+rVV10, PBEsol and the LDA: 7 values are off by a mean 27%, 31% and 21%, or with signs −23%, −31% and −19% (mark 20%). That misses.", "1/ε of rutile, titanates and BaZrO₃ under 50 K, in r²SCAN+rVV10, PBEsol and the LDA: 6 values are off by a mean 32%, 49% and 31%, or with signs −27%, −49% and −2.7% (mark 20%). That misses.", "1/ε between undoped oxides or their axes, in r²SCAN+rVV10, PBEsol and the LDA: 20 changes are off by 23%, 24% and 26% of their mean size (mark 50%); the sign is right in 20, 20 and 20 of 20 (mark 80%). That passes. Scored again afterwards, with each polar cell's own permittivity: 20 changes are off by 24%, 26% and 26% of their mean size; the sign is right in 20, 19 and 20 of 20.", "1/ε with doping or alloying, in rutile, perovskites and MgO, where Al in rutile has only a sign, in r²SCAN+rVV10, PBEsol and the LDA: 7 changes are off by 132%, 122% and 136% of their mean size (mark 50%); the sign is right in 8, 5 and 7 of 10 (mark 80%). That misses. Scored again afterwards, with each polar cell's own permittivity: 7 changes are off by 62%, 72% and 63% of their mean size; the sign is right in 8, 6 and 7 of 10.", "SrTiO₃'s permittivity between ±1 MV/cm at room temperature, from a fit that is probably extrapolated, and which of two directions in rutile a field lowers more, in r²SCAN+rVV10, PBEsol and the LDA: 1 value is off by 39%, 54% and 17%, or with signs 39%, 54% and 17% (mark 30%); the sign is right in 1, 1 and 1 of 1 (mark 100%). That misses.", "Undoped oxides' soft modes at room temperature, in r²SCAN+rVV10, PBEsol and the LDA: 11 values are off by a mean 17%, 27% and 15%, or with signs −14%, −27% and −9% (mark 15%). That misses.", "Undoped oxides' lattice constants at room temperature, in r²SCAN+rVV10, PBEsol and the LDA: 12 values are off by a mean 0.2%, 0.3% and 1.2%, or with signs −0.2%, −0.3% and −1.2% (mark 0.5%). That passes.", "Undoped oxides' optical permittivity, which for the first method is PBEsol's on its structure, in r²SCAN+rVV10, PBEsol and the LDA: 7 values are off by a mean 15%, 16% and 15%, or with signs 15%, 16% and 15% (mark 10%). That misses.", "Undoped oxides' gaps, mostly optical ones, in HSE06, the dielectric-dependent hybrid, r²SCAN+rVV10, PBEsol and the LDA: 18 values are off by a mean 8%, 6%, 29%, 42% and 40%, or with signs −2.6%, 3.0%, −29%, −42% and −40% (mark 10%); 11 changes are off by 38%, 20%, 38%, 48% and 43% of their mean size (mark 50%); the sign is right in 10, 11, 10, 9 and 10 of 11 (mark 80%). That passes.", "A ferroelectric cell's permittivity is that of one frozen domain. So a dopant or strain that makes it more polar can lower it here, and yet raise it at room temperature, by bringing the Curie point nearer. No such permittivity has a check against measurements.", "A finer k-mesh moved a soft mode's force constant by up to 0.1 eV/Å² in rutile, anatase and SrTiO₃, which is about 3% of a permittivity of 100, and 30% of one of 1,000. Equivalent axes can differ by as much. Four cases were repeated whole on finer meshes, which moved their gaps by under 1%.", "In the first 63 repeats in Quantum ESPRESSO, with other potentials, PBEsol's 1/ε differed by a median 3%. Soft crystals differed more: KTaO₃'s permittivity was about 330 here and 2,500 there, and BaO's 109 and 75.", "A doped cell is one arrangement, and not an average over them. So the arrangement, and the cell's shape, can decide the sign of a change, and of a trend with the share.", "The learned potential slightly favours polar forms. Of the first 135 cells that were searched again from another seed, two ended lower, by 1 and 4 meV per formula unit. "], "doubts": ["Some of these results are doubtful; see the notes after them."], "static_permittivity_along_a_b_c": {"r²SCAN+rVV10": [53.4, 84.7, 23.1], "PBEsol": [60.2, 123, 24.4], "LDA": [54.9, 69.5, 22.9]}, "mean_static_permittivity": {"r²SCAN+rVV10": 53.7, "PBEsol": 69.3, "LDA": 49.1}, "optical_permittivity_along_a_b_c": {"PBEsol on the r²SCAN+rVV10 structure": [6.35, 6.28, 5.75], "PBEsol": [6.34, 6.27, 5.75], "LDA": [6.39, 6.31, 5.77]}, "along b (the most polarisable axis in PBEsol)": {"static_permittivity's_numerical_range": {"r²SCAN+rVV10": [80.2, 91.0], "PBEsol": [111, 146], "LDA": [66.9, 73.0]}, "permittivity_between_fields_of_±1_MV_per_cm": {"r²SCAN+rVV10": 73.1, "PBEsol": 85.9, "LDA": 65.4}, "polarisation_gained_in_each_field_uC_per_cm2": {"r²SCAN+rVV10": [6.39, 6.39], "PBEsol": [7.51, 7.51], "LDA": [5.7, 5.7]}, "energy_stored_in_each_field_J_per_cm3": {"r²SCAN+rVV10": [2.98, 2.98], "PBEsol": [3.27, 3.27], "LDA": [2.76, 2.76]}}, "soft_mode_along_a_b_c_per_cm": {"r²SCAN+rVV10": [251, 49, 278], "PBEsol": [113, 41, 266], "LDA": [52, 131, 274]}, "its_share_of_the_ions'_permittivity": {"r²SCAN+rVV10": [0.42, 0.18, 0.17], "PBEsol": [0.11, 0.33, 0.17], "LDA": [0.16, 0.27, 0.13]}, "the_cell's_lowest_and_highest_optical_vibration_per_cm": {"PBEsol": [41, 980]}, "gap_eV": {"r²SCAN+rVV10": 2.53, "PBEsol": 2.13, "LDA": 2.1, "HSE06": 3.67, "dielectric-dependent hybrid": 3.6}, "dielectric-dependent_hybrid's_share_of_exact_exchange": 0.163, "space_group": {"r²SCAN+rVV10": "Pmm2, whose arrangement is itself polar", "PBEsol": "Pmm2, whose arrangement is itself polar", "LDA": "Pmm2, whose arrangement is itself polar"}, "a_b_c_A": {"r²SCAN+rVV10": [3.796, 3.823, 9.577], "PBEsol": [3.792, 3.82, 9.613], "LDA": [3.764, 3.793, 9.515]}, "angles_deg": {"r²SCAN+rVV10": [90.0, 90.0, 90.0], "PBEsol": [90.0, 90.0, 90.0], "LDA": [90.0, 90.0, 90.0]}, "volume_per_formula_unit_A3": {"r²SCAN+rVV10": 34.74, "PBEsol": 34.81, "LDA": 33.96}, "mean_polar_shift_of_Ti_along_a_b_c_A": {"r²SCAN+rVV10": [0.0, 0.0, -0.038], "PBEsol": [0.0, 0.0, -0.037], "LDA": [0.0, 0.0, -0.037]}, "polarisation_of_the_ions'_shifts_by_formal_charges_uC_per_cm2": {"r²SCAN+rVV10": 2.4, "PBEsol": 2.5, "LDA": 2.4}, "what_explains_them_in_r²SCAN+rVV10": {"by_element": {"Ti": {"mean_bond_A": 1.947, "shortest_bond_A": 1.822, "coordination": 5.9, "largest_shift_A": 0.1, "mean_PBEsol_born_charge_along_a_b_c_e": [6.57, 6.2, 5.5]}, "Ta": {"mean_bond_A": 1.961, "shortest_bond_A": 1.898, "coordination": 5.8, "largest_shift_A": 0.07, "mean_PBEsol_born_charge_along_a_b_c_e": [6.68, 7.96, 6.61]}, "Li": {"mean_bond_A": 2.037, "shortest_bond_A": 1.952, "coordination": 5.6, "largest_shift_A": 0.09, "mean_PBEsol_born_charge_along_a_b_c_e": [1.27, 1.31, 1.24]}, "O": {"largest_shift_A": 0.25, "mean_PBEsol_born_charge_along_a_b_c_e": [-3.13, -3.11, -2.72]}}, "framework's_bonds": {"ideal": 96, "lost": 0, "new": 0}, "valence_edge": {"over_the_mean_potential_at_the_oxygen_cores_eV": 122.35, "elements'_shares": {"O": 0.97}}, "conduction_edge": {"over_the_mean_potential_at_the_oxygen_cores_eV": 124.88, "elements'_shares": {"Ti": 0.89, "Ta": 0.08}}}, "changes": {"from": "anatase TiO₂, stress-free", "1000 over the mean static permittivity": {"r²SCAN+rVV10": -2.4, "PBEsol": -4.9, "LDA": -2.0, "methods_agree_on_the_sign": "yes"}, "the permittivity between fields of ±1 MV/cm along the most polarisable axis": {"r²SCAN+rVV10": 15.8, "PBEsol": 23.3, "LDA": 12.3, "methods_agree_on_the_sign": "yes"}, "the gap, in eV": {"r²SCAN+rVV10": -0.02, "PBEsol": -0.01, "LDA": -0.01, "HSE06": -0.02, "dielectric-dependent hybrid": 0.1, "methods_agree_on_the_sign": "too close to tell"}}, "r²SCAN+rVV10_structure": {"cell_A": [[7.591, 0.0, 0.0], [0.0, 7.645, 0.0], [0.0, 0.0, 9.577]], "fractional_positions": {"Ti": "0.0000 0.0026 0.9940; 0.2483 0.2500 0.5021; 0.0000 0.2500 0.2506; 0.2504 0.9970 0.7419; 0.0000 0.4974 0.9940; 0.2603 0.7500 0.4946; 0.2504 0.5030 0.7419; 0.7517 0.2500 0.5021; 0.5000 0.2500 0.2579; 0.7496 0.9970 0.7419; 0.7397 0.7500 0.4946; 0.7496 0.5030 0.7419", "Ta": "0.0000 0.7500 0.2548; 0.5000 0.9965 0.0075; 0.5000 0.5035 0.0075", "Li": "0.5000 0.7500 0.2601", "O": "0.0000 0.0017 0.2052; 0.2488 0.2500 0.7064; 0.0000 0.2500 0.4584; 0.2489 0.0010 0.9566; 0.2481 0.0009 0.5420; 0.0000 0.2500 0.0411; 0.2472 0.2500 0.2940; 0.0000 0.0035 0.7916; 0.0000 0.4983 0.2052; 0.2455 0.7500 0.7122; 0.0000 0.7500 0.4642; 0.2489 0.4990 0.9566; 0.2481 0.4991 0.5420; 0.0000 0.7500 0.0393; 0.2476 0.7500 0.2991; 0.0000 0.4965 0.7916; 0.5000 0.0113 0.2069; 0.7512 0.2500 0.7064; 0.5000 0.2500 0.4602; 0.7511 0.0010 0.9566; 0.7519 0.0009 0.5420; 0.5000 0.2500 0.0337; 0.7528 0.2500 0.2940; 0.5000 0.0012 0.7877; 0.5000 0.4887 0.2069; 0.7545 0.7500 0.7122; 0.5000 0.7500 0.4846; 0.7511 0.4990 0.9566; 0.7519 0.4991 0.5420; 0.5000 0.7500 0.0310; 0.7524 0.7500 0.2991; 0.5000 0.4988 0.7877"}}, "notes_on_the_results": {"doubts": ["In PBEsol the cell is polar, so its permittivity may be a frozen ferroelectric's, and far from that at room temperature."]}, "run_times": ["a search with the learned potential PET-MAD (48 atoms): 411 s on 16 vCPUs (AMD EPYC).", "a search with the learned potential PET-MAD (48 atoms): 298 s on 32 vCPUs (Intel Xeon).", "PBEsol relaxation in VASP, 7 runs (48 atoms): 284 to 507 s each on 32 vCPUs (AMD EPYC, Intel Xeon).", "PBEsol forces on displaced atoms in VASP, 4 runs (48 atoms): 1,419 to 2,726 s each on 32 vCPUs (AMD EPYC).", "r²SCAN+rVV10 relaxation in VASP (48 atoms): 1,325 s on 32 vCPUs (AMD EPYC).", "PBEsol permittivity and Born charges by perturbation theory in VASP, 2 runs (48 atoms): 1,293 to 3,145 s each on 32 vCPUs (AMD EPYC).", "r²SCAN+rVV10 forces on displaced atoms in VASP, 4 runs (48 atoms): 828 to 1,424 s each on 32 vCPUs (AMD EPYC, Intel Xeon).", "r²SCAN+rVV10 relaxation under constant forces in VASP, 2 runs (48 atoms): 692 to 1,267 s each on 32 vCPUs (Intel Xeon).", "r²SCAN+rVV10 levels on a fine mesh in VASP (48 atoms): 1,374 s on 32 vCPUs (AMD EPYC).", "PBEsol relaxation under constant forces in VASP (48 atoms): 667 s on 32 vCPUs (AMD EPYC).", "PBEsol levels on a fine mesh in VASP, 2 runs (48 atoms): 844 to 1,169 s each on 32 vCPUs (AMD EPYC).", "LDA relaxation in VASP (48 atoms): 342 s on 32 vCPUs (Intel Xeon).", "LDA forces on displaced atoms in VASP, 2 runs (48 atoms): 227 to 2,017 s each on 32 vCPUs (AMD EPYC).", "LDA permittivity and Born charges by perturbation theory in VASP (48 atoms): 2,254 s on 32 vCPUs (Intel Xeon).", "LDA relaxation under constant forces in VASP (48 atoms): 294 s on 32 vCPUs (AMD EPYC).", "LDA levels on a fine mesh in VASP (48 atoms): 759 s on 32 vCPUs (Intel Xeon).", "HSE06 single point in VASP (48 atoms): 5,042 s on 32 vCPUs (AMD EPYC).", "dielectric-dependent hybrid single point in VASP (48 atoms): 2,524 s on 32 vCPUs (AMD EPYC)."]}